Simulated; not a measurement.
{"formula": "La2Mo3O12", "space_group": "P-42_1m", "property": "electric field gradients and quadrupole couplings", "method": {"name": "r²SCAN", "program": "dft", "known_error": "In our tests on 74 crystals, 83 quadrupole couplings of various elements lay typically 10% from the measured ones, and within 25% four times in five, though small ones can be far off."}, "notes": ["The gradients are for atoms at rest. Vzz is the tensor's principal value of largest size. A coupling is the size of eQVzz/h, for the isotope's tabulated quadrupole moment Q (Stone, IAEA, INDC(NDS)-0833, 2021). A site's number counts its element's sites in the structure's order.", "The remaining notes are on the crystal's structure and ground state.", "In a wide-gap oxide of Ti, V, Nb, Ta, Mo or W, the gap in r²SCAN is typically 0 to 15% below the measured edge of absorption, by our tests."], "values": {"sites": {"La": {"Vzz_1e21_V_per_m2": -8.04, "asymmetry": 0.01, "Vzz_axis": "towards a neighbouring O", "isotope": "139La", "quadrupole_coupling_size_MHz": 40.1, "highest_NQR_line_MHz": 8.58}, "Mo1": {"Vzz_1e21_V_per_m2": -1.15, "asymmetry": 0.0, "isotope": "95Mo", "quadrupole_coupling_size_MHz": 0.611, "highest_NQR_line_MHz": 0.183}, "Mo2": {"Vzz_1e21_V_per_m2": 1.45, "asymmetry": 0.42, "isotope": "95Mo", "quadrupole_coupling_size_MHz": 0.772, "highest_NQR_line_MHz": 0.224}, "O1": {"Vzz_1e21_V_per_m2": 2.1, "asymmetry": 0.3, "isotope": "17O", "quadrupole_coupling_size_MHz": 1.3, "highest_NQR_line_MHz": 0.383}, "O2": {"Vzz_1e21_V_per_m2": 2.85, "asymmetry": 0.76, "isotope": "17O", "quadrupole_coupling_size_MHz": 1.76, "highest_NQR_line_MHz": 0.486}, "O3": {"Vzz_1e21_V_per_m2": 2.1, "asymmetry": 0.69, "isotope": "17O", "quadrupole_coupling_size_MHz": 1.3, "highest_NQR_line_MHz": 0.362}, "O4": {"Vzz_1e21_V_per_m2": 2.36, "asymmetry": 0.18, "isotope": "17O", "quadrupole_coupling_size_MHz": 1.46, "highest_NQR_line_MHz": 0.435}}}, "structure": {"cell": {"a": 7.67, "c": 10.978}, "sites": [["La", "4e", 0.1911, 0.6911, 0.262], ["Mo", "2a", 0, 0, 0], ["Mo", "4e", 0.2101, 0.7101, 0.6447], ["O", "4e", 0.1984, 0.6984, 0.4854], ["O", "4e", 0.3701, 0.8701, 0.6887], ["O", "8f", 0.0065, 0.7739, 0.7025], ["O", "8f", 0.0419, 0.8174, 0.0931]], "relaxed_in": "r²SCAN", "starting_structure": "a guess, made by putting other elements into another crystal's structure, and relaxing or resizing it with learned potentials"}, "ground_state": {"method": "r²SCAN", "program": "dft", "energy_above_hull_meV_per_atom": 16, "magnetic_order": "none"}, "notes_on_the_results": {"notes": ["Among the atoms of La, Vzz lies along 4 different directions.", "The remaining notes are on the crystal's structure and ground state.", "The crystal lies 16 meV per atom above another structure of this formula, in space group C2/c."]}, "run_times": {"this_property": ["r²SCAN single point with electric field gradients (34 atoms, 64 k-points): 20 s on 16 vCPUs (AMD EPYC)."]}}